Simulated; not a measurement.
{"formula": "Na2SnSe3", "space_group": "P2_1/c", "property": "spin–orbit splittings at the band edges", "method": {"name": "r²SCAN with spin–orbit coupling", "program": "dft", "known_error": "In our tests on 11 semiconductors with no atom heavier than tellurium, r²SCAN's split-off energies were typically 5% under the measured ones (in Carrier and Wei, arXiv:cond-mat/0403409), while its gaps are usually too narrow, and its spin splittings have had only one test against measurement (Sakano et al., arXiv:1205.3005)."}, "notes": ["The bands, and so the gap, were made self-consistent with spin–orbit coupling, with no atom moved.", "The crystal has an inversion, which with time reversal keeps every level twofold, so no band's spins are split.", "The remaining notes are on the crystal's structure and ground state.", "The gap in r²SCAN+rVV10 is typically 20 to 30% too narrow, by our tests."], "caution": "The crystal's structure or ground state is in some doubt; see the notes after the results.", "structure": {"cell": {"a": 7.199, "b": 16.111, "c": 6.136, "beta": 112.83}, "sites": [["Na", "4e", 0.05, 0.165, 0.0113], ["Na", "4e", 0.2621, 0.5253, 0.1769], ["Sn", "4e", 0.4568, 0.1647, 0.6283], ["Se", "4e", 0.089, 0.1446, 0.5328], ["Se", "4e", 0.3011, 0.5508, 0.6787], ["Se", "4e", 0.4836, 0.6814, 0.259]], "relaxed_in": "r²SCAN+rVV10", "starting_structure": "a calculated one from the Materials Project"}, "values": {"r²SCAN_gap_without_the_coupling_eV": 1.84, "r²SCAN_gap_with_the_coupling_eV": 1.78, "valence_top_at": "Γ", "conduction_bottom_at": "Γ", "valence_spin_splitting_meV": 0, "valence_spin_splitting_coefficient_α_eV_Å": 0, "conduction_spin_splitting_meV": 0, "conduction_spin_splitting_coefficient_α_eV_Å": 0}, "ground_state": {"method": "r²SCAN+rVV10", "program": "dft", "energy_above_hull_meV_per_atom": 28, "magnetic_order": "none"}, "notes_on_the_results": {"notes": ["Without the coupling, neither edge is a threefold level that lies clear of the other bands, so no split-off energy is given.", "The remaining notes are on the crystal's structure and ground state.", "The crystal lies 28 meV per atom above another structure of this formula, one built by analogy with a form of Li₂SnS₃, in space group C2/c."]}, "run_times": {"this_property": ["r²SCAN single point, 2 runs (24 atoms): 31 s (18 k-points) and 95 s (60 k-points) on 4 vCPUs.", "r²SCAN single point with band energies (24 atoms, 18 k-points, bands at 57 k-points): 3 s on one H100 GPU.", "r²SCAN single point with band energies (24 atoms, 18 k-points, bands at 5 k-points): 51 s on 4 vCPUs (Intel Xeon Platinum 8488C).", "r²SCAN+SOC single point with band energies (24 atoms, 18 k-points, with a search for the band edges over many further k-points): 54 s on 16 vCPUs (Intel Xeon).", "Together these used 26 vCPU-minutes and 3 s of an H100."]}}